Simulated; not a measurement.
{"formula": "Pb5I2F8", "space_group": "R3m", "property": "orbital make-up of the electronic states", "method": {"name": "r²SCAN+rVV10, with Löwdin's projections of the states", "program": "our DFT code", "known_error": "In our tests on 61 crystals, our DFT code and VASP agreed within 0.05 eV on a centre and 1 point on a share nine times in ten, but another choice of orbitals often changes a share by 10 to 60% of itself, and typically moves a centre by 0.1 eV, or by 0.3 for an early metal's d and 0.7 for a metal's p."}, "notes": ["Our DFT code projects the states on free atoms' orbitals, made orthogonal by Löwdin's method, and our own script averages over energy, so counts and shares are approximate.", "A shell's centre is the mean energy of the middle 80% of its filled states, over all its element's atoms, and its marks are the means around their 10% and 90% points. Its count includes its share of the bonds, so a formally empty shell has one too.", "What a shell has below the lowest energy that is counted, as in the 2s bands of N, O and F, is left out, so its count can be short.", "Energies are from the valence-band top, and states are counted down to −12 eV, or −17 for Pb 6s. A shell may have gaps between its marks, so its centre is a mean and needn't be a level. Weight in a distant band can pull a mark far out, and the centre too.", "The shares of the highest filled and the lowest empty state are means over any states that are degenerate with them. Those within 0.3 eV can differ, since a flatter band nearby can outweigh that state.", "The rest of the states lies in shells that aren't named, such as most elements' outer s, or in no orbital, as between the atoms.", "These states are calculated without spin–orbit coupling, which would split I 5p and Pb 6p.", "The remaining notes are on the crystal's structure and ground state.", "Without spin–orbit coupling, the gap in r²SCAN+rVV10 of a halide of Tl or Pb is typically about 10% too narrow.", "With spin–orbit coupling a gap in r²SCAN+rVV10 is usually too narrow, so it needn't be nearer the real one than the gap without."], "caution": "The crystal's structure or ground state is in some doubt; see the notes after the results.", "structure": {"cell": {"a": 4.266, "c": 56.711}, "sites": [["Pb", "3a", 0, 0, 0], ["Pb", "3a", 0, 0, 0.0868], ["Pb", "3a", 0, 0, 0.2721], ["Pb", "3a", 0, 0, 0.4694], ["Pb", "3a", 0, 0, 0.5562], ["I", "3a", 0, 0, 0.7072], ["I", "3a", 0, 0, 0.8431], ["F", "3a", 0, 0, 0.1287], ["F", "3a", 0, 0, 0.2283], ["F", "3a", 0, 0, 0.3233], ["F", "3a", 0, 0, 0.4242], ["F", "3a", 0, 0, 0.5985], ["F", "3a", 0, 0, 0.7753], ["F", "3a", 0, 0, 0.9096], ["F", "3a", 0, 0, 0.9601]], "relaxed_in": "r²SCAN+rVV10", "starting_structure": "a calculated one from the Materials Project"}, "values": {"filled_shells": {"Pb 6s": {"electrons_per_atom": 1.9, "centre_eV": -5.73, "lower_mark_eV": -7.7, "upper_mark_eV": -1.1}, "Pb 6p": {"electrons_per_atom": 0.9, "centre_eV": -3.83, "lower_mark_eV": -7.2, "upper_mark_eV": -1.4}, "I 5p": {"electrons_per_atom": 5.3, "centre_eV": -1.1, "lower_mark_eV": -3.1, "upper_mark_eV": -0.4}, "F 2p": {"electrons_per_atom": 5.6, "centre_eV": -3.49, "lower_mark_eV": -5.6, "upper_mark_eV": -1.8}}, "shares_within_0.3_eV_of_the_valence_band_top_percent": {"I 5p": 92, "Pb 6p": 3, "F 2p": 2, "Pb 6s": 2, "the rest": 1}, "shares_within_0.3_eV_of_the_conduction_band_bottom_percent": {"Pb 6p": 75, "F 2p": 7, "I 5p": 6, "Pb 6s": 2, "the rest": 10}, "shares_of_the_highest_filled_state_percent": {"I 5p": 97, "Pb 6p": 2, "the rest": 1}, "shares_of_the_lowest_empty_state_percent": {"Pb 6p": 73, "F 2p": 9, "I 5p": 6, "Pb 6s": 1, "the rest": 12}}, "ground_state": {"method": "r²SCAN+rVV10", "program": "our DFT code", "energy_above_hull_meV_per_atom": 48, "magnetic_order": "none"}, "notes_on_the_results": {"notes": ["The remaining notes are on the crystal's structure and ground state.", "The crystal's strongest bonds, judged by their lengths, formed layers before its relaxation, and now form a three-dimensional network."]}, "run_times": {"this_property": ["Our DFT code, r²SCAN+rVV10 single point with density of states (15 atoms, 7×7×7 k-mesh, 15×15×15 k-mesh for the density of states): 92 s on 16 vCPUs (AMD EPYC)."]}}